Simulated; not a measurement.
{"formula": "Pb4SBr6", "space_group": "Cm", "property": "electric field gradients and quadrupole couplings", "method": {"name": "r²SCAN+rVV10", "program": "dft", "known_error": "In our tests on 74 crystals, 83 quadrupole couplings of various elements lay typically 10% from the measured ones, and within 25% four times in five, though small ones can be far off."}, "notes": ["The gradients are for atoms at rest. Vzz is the tensor's principal value of largest size. A coupling is the size of eQVzz/h, for the isotope's tabulated quadrupole moment Q (Stone, IAEA, INDC(NDS)-0833, 2021). A site's number counts its element's sites in the structure's order.", "Spin–orbit coupling is left out, which can move the gradients at and beside Pb. In our tests it moved some heavy elements' by next to nothing, and Bi's in Bi₂Se₃ by over half.", "We haven't compared a gradient at Pb1, Pb2, Pb3 and Pb4 with measurement, so the known error doesn't cover it.", "The remaining notes are on the crystal's structure and ground state.", "Without spin–orbit coupling, the gap in r²SCAN+rVV10 of a halide of Tl or Pb is typically about 10% too narrow.", "With spin–orbit coupling a gap in r²SCAN+rVV10 is usually too narrow, so it needn't be nearer the real one than the gap without."], "structure": {"cell": {"a": 18.434, "b": 4.261, "c": 9.864, "beta": 119.98}, "sites": [["Pb", "2a", 0, 0, 0], ["Pb", "2a", 0.2341, 0, 0.5124], ["Pb", "2a", 0.4965, 0, 0.5158], ["Pb", "2a", 0.7419, 0, 0.9588], ["S", "2a", 0.7134, 0, 0.6636], ["Br", "2a", 0.0445, 0, 0.3503], ["Br", "2a", 0.098, 0, 0.8077], ["Br", "2a", 0.3737, 0, 0.059], ["Br", "2a", 0.422, 0, 0.7424], ["Br", "2a", 0.6305, 0, 0.1557], ["Br", "2a", 0.8604, 0, 0.3912]], "relaxed_in": "r²SCAN+rVV10", "starting_structure": "a calculated one from the Alexandria database"}, "values": {"sites": {"Pb1": {"Vzz_1e21_V_per_m2": 12.1, "asymmetry": 0.09}, "Pb2": {"Vzz_1e21_V_per_m2": 28.6, "asymmetry": 0.1}, "Pb3": {"Vzz_1e21_V_per_m2": 13.1, "asymmetry": 0.02}, "Pb4": {"Vzz_1e21_V_per_m2": -37.2, "asymmetry": 0.07}, "S": {"Vzz_1e21_V_per_m2": -8.56, "asymmetry": 0.29, "isotope": "33S", "quadrupole_coupling_size_MHz": 14.4, "highest_NQR_line_MHz": 7.28}, "Br1": {"Vzz_1e21_V_per_m2": 6.89, "asymmetry": 0.13, "Vzz_axis": "at 76° to its shortest bond (to Pb)", "isotope": "79Br", "quadrupole_coupling_size_MHz": 51.4, "highest_NQR_line_MHz": 25.8}, "Br2": {"Vzz_1e21_V_per_m2": 4.92, "asymmetry": 0.7, "Vzz_axis": "at 45° to its shortest bond (to Pb)", "isotope": "79Br", "quadrupole_coupling_size_MHz": 36.7, "highest_NQR_line_MHz": 19.8}, "Br3": {"Vzz_1e21_V_per_m2": -17.1, "asymmetry": 0.06, "Vzz_axis": "at 84° to its shortest bond (to Pb)", "isotope": "79Br", "quadrupole_coupling_size_MHz": 127, "highest_NQR_line_MHz": 63.8}, "Br4": {"Vzz_1e21_V_per_m2": 6.34, "asymmetry": 0.01, "Vzz_axis": "at 31° to its shortest bond (to Pb)", "isotope": "79Br", "quadrupole_coupling_size_MHz": 47.3, "highest_NQR_line_MHz": 23.7}, "Br5": {"Vzz_1e21_V_per_m2": -13.1, "asymmetry": 0.07, "Vzz_axis": "at 89° to its shortest bond (to Pb)", "isotope": "79Br", "quadrupole_coupling_size_MHz": 97.5, "highest_NQR_line_MHz": 48.8}, "Br6": {"Vzz_1e21_V_per_m2": -13.7, "asymmetry": 0.09, "Vzz_axis": "along c", "isotope": "79Br", "quadrupole_coupling_size_MHz": 102, "highest_NQR_line_MHz": 51.3}}}, "ground_state": {"method": "r²SCAN+rVV10", "program": "dft", "energy_above_hull_meV_per_atom": 23, "magnetic_order": "none"}, "notes_on_the_results": {"notes": ["By Löwdin's projections, Br3's p orbital along the axis of Vzz holds 1.91 electrons, and the two across it 1.74 each on average; Br5's p orbital along the axis of Vzz holds 1.89 electrons, and the two across it 1.76 each on average; Br6's p orbital along the axis of Vzz holds 1.91 electrons, and the two across it 1.76 each on average. These counts move charge from anions to cations, so they compare only between sites with like neighbours, and to about 0.03 electron. In our tests an imbalance of under 0.2 electron followed the gradient poorly."]}, "run_times": {"this_property": ["r²SCAN+rVV10 single point with electric field gradients (11 atoms, 120 k-points): 17 s on 16 vCPUs (Intel Xeon).", "r²SCAN+rVV10 single point (11 atoms, 120 k-points): 18 s on 16 vCPUs (Intel Xeon).", "Together these used 9.3 vCPU-minutes."]}}